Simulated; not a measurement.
{"formula": "TiMn4Al3", "space_group": "P4/mmm", "property": "magnetic ground state among collinear orders", "method": {"name": "r²SCAN", "program": "dft", "known_error": "On metals of V to Ni other than oxides and halides in our tests, it told rightly whether a magnet has a net moment or is an antiferromagnet in 82 of 96, made strong magnets' net moments 14% too large on average, and gave moments to 13 of 22 that have no magnetic order. Its competing phases and elements may have used any of our builds. Put on one zero, their energies agreed within 0.13 meV per atom in nine of ten, but about one magnetic run in fifty ended in another state."}, "notes": ["The moments are spins alone, and a site's is that within a sphere whose radius is about 0.4 of its atom's shortest bond.", "A label such as Mn1 counts that element's sites, in the structure's order.", "Moments that are too large can reverse the polarisation's sign, as they do in iron.", "In our tests r²SCAN made most magnetic metals' net moments too large, a few by over half. A weak moment can be several times too large, and even a large one may not be real.", "r²SCAN's large moments on Mn made several metals' volumes over 5% too large in our tests."], "caution": "Some of these results are doubtful; see the notes after them.", "structure": {"cell": {"a": 3.095, "c": 11.857}, "sites": [["Ti", "1a", 0, 0, 0], ["Mn", "2h", 0.5, 0.5, 0.1257], ["Mn", "2h", 0.5, 0.5, 0.3765], ["Al", "1b", 0, 0, 0.5], ["Al", "2g", 0, 0, 0.249]], "relaxed_in": "r²SCAN", "starting_structure": "a calculated one from the Alexandria database"}, "values": {"magnetic_order": "ferrimagnetic", "kind_of_order_is_decided_in_this_method": true, "net_moment_μB_per_formula_unit": 11.13, "magnetisation_T": 1.14, "site_moments_μB": {"Ti": -1.07, "Mn1": 3.1, "Mn2": 3.33, "Al1": -0.09, "Al2": -0.11}, "spin_polarisation_at_fermi_level_percent": -20, "list_of_orders": [{"order": "parallel spins on Mn1 and Mn2 with Ti opposed", "energy_meV_per_magnetic_atom": 0}, {"order": "spins opposed in all of the Mn2–Mn2 pairs at 2.93 Å, none of the Mn1–Mn2 pairs at 2.97 Å, none of the Mn1–Mn1 pairs at 2.98 Å and none at 3.09 Å", "energy_meV_per_magnetic_atom": 48}, {"order": "spins opposed in none of the Mn2–Mn2 pairs at 2.93 Å, all of the Mn1–Mn2 pairs at 2.97 Å, none of the Mn1–Mn1 pairs at 2.98 Å and none at 3.09 Å", "energy_meV_per_magnetic_atom": 48}]}, "ground_state": {"method": "r²SCAN", "program": "dft", "energy_above_hull_meV_per_atom": 52}, "notes_on_the_results": {"notes": ["By their coarse meshes of k-points, the list's energies can be several meV off.", "The polarisation is averaged over about 0.1 eV, and is negative since it favours the minority spin.", "This is the lowest state found from 25 collinear starts. The list's distances and energies, per Mn, are from rougher runs with fewer k-points, on the structure relaxed from parallel spins. With the two compared states relaxed and with the full k-points, the best other state of short period whose large spins aren't parallel (spins opposed in none of the Mn2–Mn2 pairs at 2.93 Å, all of Mn1–Mn2 at 2.97 Å, none of Mn1–Mn1 at 2.98 Å and none at 3.09 Å) lies 38 meV per Mn higher. An order that turns over less often, as with two layers up and two down, or unevenly, as with one spin in four, lies closer to parallel spins, at +36 meV per Mn with the full k-points, but isn't counted as the best other state. The list leaves out further states, from +56 up."]}}